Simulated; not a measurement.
{"formula": "Ca3AgGa3Sn2", "space_group": "P-62m", "property": "relaxed structure and formation energy", "method": {"name": "r²SCAN", "program": "dft", "known_error": "On alloys and other crystals with few anions or none in our tests, it missed measured formation enthalpies by 0.05 eV per atom and volumes by 1.5% on average. Its competing phases and elements may have used any of our builds. Put on one zero, their energies agreed within 0.13 meV per atom in nine of ten, but about one magnetic run in fifty ended in another state."}, "notes": ["A learned potential took the relaxation's first steps, and DFT finished it. No distortion of lower symmetry was looked for, except any that an order of spins or orbitals brings, so the crystal may be unstable against one.", "The values with spin–orbit coupling rest on a further run, with no atom moved. All the others leave it out.", "The hull is built from a list of measured and predicted phases of these elements, in the same method. Most of those were relaxed by a learned potential and then loosely by DFT, which in a few left the potential's cell as it was.", "In our tests the cohesive energies of 22 transition metals missed by 0.4 eV per atom on average, and a compound carries its elements' errors in proportion.", "The states at the Fermi level are averaged over about 0.1 eV.", "The formation energy is relative to fcc Ca, fcc Ag, α-Ga and grey Sn.", "Our list of phases has no other structure of this formula, so none was compared.", "r²SCAN puts grey tin, the reference for Sn, about 0.1 eV per atom too far below white tin, the metal (against the real difference in Mehl et al., arXiv:2010.07168). So a metal's formation energy can be about 0.1 eV too high for each Sn atom, as our fit to measured intermetallics also finds, with a wide scatter. That changes its energy above the hull only where elemental Sn is a competing phase."], "structure": {"cell": {"a": 7.315, "c": 4.552}, "sites": [["Ca", "3f", 0.4135, 0, 0], ["Ag", "1a", 0, 0, 0], ["Ga", "3g", 0.77, 0, 0.5], ["Sn", "2d", "1/3", "2/3", 0.5]], "relaxed_in": "r²SCAN", "before_relaxation": {"source": "a guess, made by putting other elements into a known structure and scaling its cell", "space_group": "P-62m", "cell": {"a": 7.335, "c": 4.648}, "sites": [["Ca", "3f", 0.4285, 0, 0], ["Ag", "1a", 0, 0, 0], ["Ga", "3g", 0.7614, 0, 0.5], ["Sn", "2d", "1/3", "2/3", 0.5]]}}, "values": {"formation_energy_eV_per_atom": -0.506, "energy_above_hull_meV_per_atom": 81, "cohesive_energy_eV_per_atom": 3.19, "band_gap_eV": 0.0, "states_at_fermi_level_per_eV_per_atom": 0.22, "unenhanced_sommerfeld_coefficient_mJ_per_K2_per_mol_of_atoms": 0.51, "density_g_per_cm3": 5.31, "volume_Å3_per_atom": 23.44, "magnetic_order": "none", "formation_energy_with_spin_orbit_eV_per_atom": -0.507, "band_gap_with_spin_orbit_eV": 0.0, "states_at_fermi_level_with_spin_orbit_per_eV_per_atom": 0.22, "dimensions_of_bonding": 3, "is_polar": false, "nearest_neighbours_Å": {"Ag–Ga": 2.83, "Ga–Sn": 2.89, "Ca–Ag": 3.02}, "neighbours": {"Ca": "1 Ag at 3.02 Å, 4 Sn at 3.17 Å, 6 Ga (2 at 3.46 and 4 at 3.47 Å) and 4 Ca at 3.82 Å", "Ag": "6 Ga at 2.83 Å and 3 Ca at 3.02 Å", "Ga": "2 Ag at 2.83 Å, 2 Sn at 2.89 Å, 2 Ga at 2.91 Å and 6 Ca (2 at 3.46 and 4 at 3.47 Å)", "Sn": "3 Ga at 2.89 Å and 6 Ca at 3.17 Å"}, "lowest_mixture_of_other_formulas": [{"formula": "CaGa2", "space_group": "P6_3/mmc", "share_of_atoms": 0.333, "formation_energy_eV_per_atom": -0.601, "structure_is_from": "the Materials Project"}, {"formula": "CaAgSn", "space_group": "P-6m2", "share_of_atoms": 0.333, "formation_energy_eV_per_atom": -0.564, "structure_is_by_analogy": true}, {"formula": "CaGaSn", "space_group": "P6_3/mmc", "share_of_atoms": 0.333, "formation_energy_eV_per_atom": -0.595, "structure_is_from": "the Materials Project"}], "energy_above_that_mixture_meV_per_atom": 81}, "notes_on_the_results": {"notes": ["No moments survive from a start with parallel spins.", "Its electrons could fill whole bands, but these overlap the next by at least 1.50 eV."]}, "run_times": {"relaxation_and_ground_state": ["The learned potential PET-MAD, first guess at the structure, which DFT may not use (9 atoms): 13 s on 4 vCPUs (Intel Xeon).", "r²SCAN single point, 4 runs (9 atoms): from 11 s (200 k-points, light settings) to 19 s (539 k-points) on 4 vCPUs, summing to 62 s.", "r²SCAN relaxation (9 atoms, 200 k-points, 5 steps): 25 s on 4 vCPUs (AMD EPYC).", "r²SCAN relaxation (9 atoms, 539 k-points, 4 steps): 12 s on 16 vCPUs (AMD EPYC).", "r²SCAN single point with band energies (9 atoms, 243 k-points, bands at 116 k-points): 12 s on 16 vCPUs (AMD EPYC).", "r²SCAN single point with density of states (9 atoms, 112 k-points, 896-point k-mesh for the density of states): 24 s on 4 vCPUs (AMD EPYC).", "r²SCAN+SOC single point with density of states (9 atoms, 112 k-points, 896-point k-mesh for the density of states): 30 s on 16 vCPUs (AMD EPYC).", "Together these used 23 vCPU-minutes."]}}